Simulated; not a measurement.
{"formula": "LiPdIrF6", "space_group": "P-31c", "property": "magnetic ground state among collinear orders", "method": {"name": "r²SCAN", "program": "dft", "known_error": "On insulators without a U in our tests, it told rightly whether a magnet has a net moment or is an antiferromagnet in 124 of 135, missed measured ordered moments by 0.4 μB on average, and gave an order to 9 of 22 that really have none. Its competing phases and elements may have used any of our builds. Put on one zero, their energies agreed within 0.13 meV per atom in nine of ten, but about one magnetic run in fifty ended in another state."}, "notes": ["The moments are spins alone, and a site's is that within a sphere whose radius is about 0.4 of its atom's shortest bond.", "The values with spin–orbit coupling rest on a further run, with no atom moved and the spins started along c. All the others leave it out.", "With spin–orbit coupling a gap in r²SCAN is usually too narrow, so it needn't be nearer the real one than the gap without."], "caution": "Some of these results are doubtful; see the notes after them.", "values": {"magnetic_order": "antiferromagnetic", "kind_of_order_is_decided_in_this_method": true, "net_moment_μB_per_formula_unit": 0.0, "site_moments_μB": {"Pd": [1.35, -1.35], "F": [0.06, -0.06]}, "with_spin_orbit": {"sizes_of_spin_moments_μB": {"Pd": 1.34}}, "without_it_on_the_same_k_points": {"sizes_of_spin_moments_μB": {"Pd": 1.35}}, "list_of_orders": [{"order": "the ground state's order (spins opposed in all of the Pd–Pd pairs at 4.66 Å and none at 5.18 Å)", "energy_meV_per_magnetic_atom": -19.2}, {"order": "spins opposed in half of the Pd–Pd pairs at 4.66 Å and 2/3 at 5.18 Å", "energy_meV_per_magnetic_atom": -12.7}, {"order": "spins opposed in half of the Pd–Pd pairs at 4.66 Å and none at 5.18 Å", "energy_meV_per_magnetic_atom": -9.7}, {"order": "spins opposed in none of the Pd–Pd pairs at 4.66 Å and 2/3 at 5.18 Å", "energy_meV_per_magnetic_atom": -8.4}, {"order": "parallel spins", "energy_meV_per_magnetic_atom": 0}]}, "structure": {"cell": {"a": 5.178, "c": 9.323}, "sites": [["Li", "2c", "1/3", "2/3", 0.25], ["Pd", "2b", 0, 0, 0], ["Ir", "2d", "2/3", "1/3", 0.25], ["F", "12i", -0.0002, 0.3491, 0.6346]], "relaxed_in": "r²SCAN", "starting_structure": "a calculated one from the Alexandria database"}, "ground_state": {"method": "r²SCAN", "program": "dft", "energy_above_hull_meV_per_atom": 16}, "notes_on_the_results": {"notes": ["By their coarse meshes of k-points, the list's energies can be several meV off.", "Spins are opposed in all of the Pd–Pd pairs at 4.66 Å and in none at 5.18 Å. The spins form alternating (001) layers, 4.7 Å apart.", "This is the lowest state found from eight collinear starts. The list's distances and energies, per Pd, are from rougher runs with fewer k-points, on the structure relaxed from parallel spins. With the full k-points, and relaxed only where that promised a gain, this state lies 19.2 meV per Pd below parallel spins. Relaxing this order promised next to no gain, so its structure is the one to which the parallel start relaxed. The list leaves out further states, from −6.9 up.", "Without a U, the gap in r²SCAN of a compound with moments on an open d shell can be several times too narrow."]}}